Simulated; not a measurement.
{"material": "amorphous SiO₂", "defect": "Mn in place of Si", "method": "These results are calculated by density functional theory, in the hybrid HSE06 unless a key names another functional. The film is modelled by 6 periodic cells, with no surface, which were chosen from 12 for a low energy, a wide gap and few dangling bonds. First the learned potential PET-MAD-S 1.6 quenched them from the melt at about 80 K/ps, with springs to keep hot anions from pairing. r²SCAN then aged each by keeping whichever of over 100 local disturbances lowered it, and r²SCAN+rVV10 relaxed it to zero stress. Plain r²SCAN then relaxed its atoms once more. Each site is a random Si atom of a cell. The film only relaxes about the defect, and isn't melted or annealed with it, so an impurity that was there during growth may be bonded otherwise. Our plane-wave PAW DFT code relaxed each charge at fixed volume and spin, first in r²SCAN (500 eV) from distorted starts and from the neighbouring charges' structures, and then in HSE06 (450 eV) from the best of those, at the k-point (¼, ¼, ¼), with Γ too for the band edges. Spin–orbit coupling and zero-point motion are left out. Charged cells have Kumagai and Oba's correction, and vertical levels that of Gake et al., both in our own code, with the film's dielectric constants from perturbation theory in r²SCAN, at Γ in one to three of its cells.", "known_error": "In our tests, mostly on vacancies, H and main-group guests in oxides and nitrides, a site's thermodynamic level in HSE06 moved by 0.05 eV in VASP at the same structures (root mean square), by 0.2 in a cell four times as large, and by 0.2 with 60% more starts, which moved a mean of six sites by 0.1. Most hardly moved, and a few by 1 eV or more. Those starts moved HSE06's vertical levels by 0.4 eV, and formation energies in both HSE06 and r²SCAN by 0.2, apart from two sites in Si₃N₄. Where we compared them, HSE06's gaps of such cells lay from about 1.5 eV under measured ones (SiO₂ and AlN) to about 1 over (Nb₂O₅), so whether a level near an edge is in a real film's gap isn't settled.", "check_against_measurements": "In HSE06, eleven vertical levels in amorphous oxides were 0.9 eV from measured absorption, photoemission and detrapping energies (root mean square), which misses our bar of 0.6, though an absorption also has the attraction that these leave out. The error in a change was 1.2 eV, against 2.1 for predicting none. HSE06's thermodynamic levels in two silicate glasses failed against redox potentials in melts: under 80% of pairs were in order, and changes were worse than predicting none. A melt compensates each charge and these cells don't, and the errors follow the defect's charge, by about 1 eV for each unit.", "warnings": ["Some of these results are doubtful; see the notes after them."], "definitions": "A level is the Fermi level at which two relaxed charges are equal in energy, whatever barrier lies between them. A vertical level keeps the atoms of its first charge, and has no attraction between electron and hole. Each method's edges are its own highest filled and lowest empty levels of the same cell with nothing added. They can be tail states, and they and the film's own traps can lie on the miscoordinated atoms that a fast quench leaves. U is the level at which a charge gains an electron less that at which it loses one. It is given only at sites where every carrier is on or beside the defect, and the spin on the Mn changes in both steps with no bond between anions made or broken, so its mean needn't be the difference of the mean levels. A carrier counts as spread if under about half of it lies in a sphere of 15 atoms' volume. So small a cell can't hold a shallow, hydrogen-like state. A state with no unpaired electron is spin-restricted. Each method has its own state of each charge, which is the lowest that it found, except that one with a spread carrier has to be 0.7 eV lower to count, and one with a carrier trapped elsewhere 0.5 eV. Charges that weren't tried can be lower, as the film itself can trap further carriers. A bond is any contact within 0.45 Å of the covalent radii's sum that no third atom bridges at over 80°. Formation energies have the Fermi level at the method's own valence edge, and exchange atoms with δ-Mn and Si. They leave out what the glass itself gained, where undoing the defect shows a gain. If the Mn held all the change, its formal valence would be the charge plus 4. An atom's spin or share is that in its Voronoi cell.", "charges_tried": ["+1", "0", "−1", "−2"], "site": "2 of 6", "place_angstrom": [8.82, 9.66, 7.13], "bonds_of_the_Si_that_was_there_in_r2scan": "O at 1.60, O at 1.62, O at 1.62, O at 1.62 Å", "the_host_cells_atoms_by_number_of_bonds_in_r2scan": {"O": {"2": 72}, "Si": {"4": 36}}, "structure_before_relaxing_made_from_the_r2scan_host": {"lattice_angstrom": [[11.727, 0.015, -0.007], [0.015, 11.403, 0.171], [-0.007, 0.171, 11.573]], "positions_angstrom": {"O1": [3.82, 2.45, 1.67], "O2": [4.86, 1.62, 11.24], "O3": [5.85, 9.45, 1.54], "O4": [7.17, 10.68, 3.38], "O5": [0.85, 3.22, 7.81], "O6": [8.36, 8.76, 2.03], "O7": [6.43, 3.31, 5.99], "O8": [9.11, 4.17, 11.43], "O9": [11.18, 3.27, 10.03], "O10": [3.22, 9.47, 1.35], "O11": [8.32, 3.77, 4.19], "O12": [1.16, 5.36, 11.24], "O13": [7.91, 1.78, 7.53], "O14": [8.79, 6.46, 0.84], "O15": [11.63, 5.28, 2.88], "O16": [5.78, 6.83, 11.23], "O17": [3.09, 5.37, 9.44], "O18": [7.32, 2.04, 10.7], "O19": [3.64, 5.29, 0.4], "O20": [8.17, 5.28, 6.36], "O21": [9.35, 11.15, 6.89], "O22": [2.46, 0.52, 0.26], "O23": [4.16, 6.84, 4.23], "O24": [1.59, 3.27, 2.78], "O25": [9.71, 1.6, 11.51], "O26": [4.35, 0.02, 2.32], "O27": [10.11, 4.2, 7.78], "O28": [1.82, 3.36, 5.32], "O29": [9.74, 2.1, 5.67], "O30": [3.39, 2.97, 7.4], "O31": [10.5, 1.63, 8.13], "O32": [2.71, 7.66, 7.98], "O33": [7.91, 6.12, 9.99], "O34": [2.26, 5.29, 6.94], "O35": [10.15, 9.5, 11.03], "O36": [11.37, 3.28, 1.02], "O37": [10.45, 6.17, 10.46], "O38": [9.48, 6.71, 3.33], "O39": [6.07, 1.78, 3.05], "O40": [0.41, 8.67, 6.94], "O41": [2.91, 10.07, 10.35], "O42": [8.49, 11.21, 10.05], "O43": [2.39, 10.21, 7.74], "O44": [5.48, 5.63, 2.1], "O45": [10.49, 5.0, 5.21], "O46": [3.56, 0.79, 8.89], "O47": [9.61, 8.83, 5.98], "O48": [8.69, 1.38, 3.32], "O49": [3.83, 4.37, 3.79], "O50": [10.86, 8.05, 1.54], "O51": [5.88, 4.16, 11.47], "O52": [2.65, 8.63, 5.55], "O53": [0.72, 6.24, 8.84], "O54": [0.58, 7.9, 10.9], "O55": [0.8, 9.96, 0.5], "O56": [4.88, 9.89, 8.46], "O57": [7.2, 9.56, 7.13], "O58": [11.51, 7.32, 4.8], "O59": [6.25, 5.4, 4.52], "O60": [7.83, 11.16, 0.94], "O61": [7.63, 8.71, 10.56], "O62": [7.03, 0.81, 5.27], "O63": [10.34, 6.71, 7.13], "O64": [10.8, 2.86, 3.47], "O65": [5.33, 1.24, 7.14], "O66": [3.54, 1.84, 4.09], "O67": [5.32, 2.93, 9.14], "O68": [4.46, 9.29, 3.81], "O69": [5.12, 8.33, 6.26], "O70": [9.31, 9.15, 8.58], "O71": [6.15, 7.63, 8.66], "O72": [2.7, 3.19, 10.94], "Si73": [8.33, 0.85, 11.11], "Si74": [0.28, 6.41, 10.38], "Si75": [0.06, 3.68, 2.53], "Si76": [5.88, 2.74, 10.65], "Si77": [4.47, 9.85, 2.3], "Si78": [10.8, 6.07, 4.03], "Si79": [5.82, 8.86, 7.63], "Si80": [11.47, 8.79, 0.22], "Si81": [9.37, 1.3, 7.03], "Si82": [6.67, 1.8, 6.49], "Si83": [3.46, 10.57, 8.91], "Si84": [10.33, 3.1, 11.4], "Si85": [8.88, 9.63, 10.06], "Si86": [6.84, 7.34, 10.1], "Si87": [11.11, 3.1, 8.43], "Si88": [3.4, 1.83, 0.23], "Si89": [2.02, 8.8, 7.04], "Si90": [7.33, 9.98, 1.93], "Si91": [4.92, 5.55, 3.63], "Si92": [2.36, 10.31, 0.25], "Si93": [4.12, 8.26, 4.99], "Si94": [10.93, 7.91, 6.2], "Si95": [4.49, 1.52, 2.82], "Si96": [7.23, 0.81, 3.68], "Si97": [7.3, 4.45, 5.26], "Si98": [9.41, 2.56, 4.17], "Si99": [9.04, 5.75, 11.09], "Si100": [2.69, 3.24, 3.97], "Si101": [2.24, 6.15, 8.3], "Si102": [2.64, 4.81, 10.9], "Si103": [4.38, 2.0, 8.19], "Si104": [9.36, 7.51, 1.93], "Si105": [5.25, 5.38, 0.51], "Si106": [9.77, 5.28, 6.65], "Si107": [2.07, 3.68, 6.87], "Mn108": [8.82, 9.66, 7.13]}}, "gap_in_hse06_ev": 7.51, "gap_in_r2scan_ev": 6.36, "levels": [{"charges": "+1/0", "above_valence_edge_in_hse06_ev": 1.1, "below_conduction_edge_in_hse06_ev": 6.42, "above_valence_edge_in_r2scan_ev": 0.82}, {"charges": "0/−1", "above_valence_edge_in_hse06_ev": 3.54, "below_conduction_edge_in_hse06_ev": 3.97, "above_valence_edge_in_r2scan_ev": 3.19}, {"charges": "−1/−2", "above_valence_edge_in_hse06_ev": 5.99, "below_conduction_edge_in_hse06_ev": 1.52, "above_valence_edge_in_r2scan_ev": 5.41}], "vertical_levels": [{"from_charge": "+1", "to_charge": "0", "above_valence_edge_in_hse06_ev": 2.55, "below_conduction_edge_in_hse06_ev": 4.96}, {"from_charge": "0", "to_charge": "+1", "above_valence_edge_in_hse06_ev": -0.19, "below_conduction_edge_in_hse06_ev": 7.7, "notes_on_hse06": ["Here it lies within the valence band."]}, {"from_charge": "0", "to_charge": "−1", "above_valence_edge_in_hse06_ev": 5.12, "below_conduction_edge_in_hse06_ev": 2.4}, {"from_charge": "−1", "to_charge": "0", "above_valence_edge_in_hse06_ev": 2.09, "below_conduction_edge_in_hse06_ev": 5.42}, {"from_charge": "−1", "to_charge": "−2", "above_valence_edge_in_hse06_ev": 7.63, "below_conduction_edge_in_hse06_ev": -0.12, "notes_on_hse06": ["Here it lies within the conduction band."]}, {"from_charge": "−2", "to_charge": "−1", "above_valence_edge_in_hse06_ev": 4.44, "below_conduction_edge_in_hse06_ev": 3.07}], "u_by_charge_in_hse06_ev": {"0": 2.45, "−1": 2.45}, "states_in_hse06": [{"charge": "+1", "unpaired_electrons": 2, "carriers": "on or beside the defect", "lowest_of_the_charges_tried_at_fermi_levels": "below 1.10 eV", "formation_energy_in_r2scan_ev": 3.92, "correction_included_in_hse06_ev": 0.47, "bonds_of_the_added_Mn": "O at 1.65, O at 1.68, O at 1.68, O at 1.68 Å", "atoms_with_most_spin": [{"atom": "Mn108", "spin": 1.78}], "unpaired_electrons_tried_in_either_method": [0, 2], "starts": {"HSE06": 1, "r²SCAN": 10}, "largest_force_ev_per_angstrom": 0.012, "relaxed_positions_of_atoms_that_moved_over_0.15_angstrom": {"O21": [9.46, 11.17, 6.79]}}, {"charge": "0", "unpaired_electrons": 3, "carriers": "on or beside the defect", "lowest_of_the_charges_tried_at_fermi_levels": "above 1.10 eV and below 3.54 eV", "formation_energy_in_r2scan_ev": 4.74, "bonds_of_the_added_Mn": "O at 1.74, O at 1.75, O at 1.75, O at 1.76 Å", "atoms_with_most_spin": [{"atom": "Mn108", "spin": 2.75}], "unpaired_electrons_tried_in_either_method": [1, 3], "starts": {"HSE06": 1, "r²SCAN": 11}, "largest_force_ev_per_angstrom": 0.036, "relaxed_positions_of_atoms_that_moved_over_0.15_angstrom": {"O5": [0.99, 3.27, 7.89], "O7": [6.62, 3.18, 6.06], "O13": [8.07, 1.54, 7.54], "O21": [9.76, 11.16, 6.63], "O31": [10.67, 1.66, 8.02], "O47": [9.75, 8.86, 5.74], "O57": [7.09, 9.6, 7.28], "O59": [6.19, 5.29, 4.63], "O62": [7.06, 0.66, 5.32], "O65": [5.45, 1.19, 7.25], "Si81": [9.55, 1.27, 6.93], "Si82": [6.8, 1.67, 6.55], "Mn108": [8.81, 9.73, 6.94]}}, {"charge": "−1", "unpaired_electrons": 4, "carriers": "on or beside the defect", "lowest_of_the_charges_tried_at_fermi_levels": "above 3.54 eV and below 5.99 eV", "formation_energy_in_r2scan_ev": 7.93, "correction_included_in_hse06_ev": 0.37, "bonds_of_the_added_Mn": "O at 1.82, O at 1.84, O at 1.85, O at 1.88 Å", "atoms_with_most_spin": [{"atom": "Mn108", "spin": 3.66}], "unpaired_electrons_tried_in_either_method": [0, 2, 4], "starts": {"HSE06": 1, "r²SCAN": 16}, "largest_force_ev_per_angstrom": 0.026, "relaxed_positions_of_atoms_that_moved_over_0.15_angstrom": {"O11": [8.26, 3.82, 4.02], "O13": [7.95, 1.63, 7.49], "O21": [9.5, 11.25, 6.42], "O29": [9.64, 2.36, 5.66], "O40": [0.52, 8.55, 6.88], "O41": [2.78, 10.15, 10.4], "O47": [9.89, 8.83, 5.66], "O52": [2.75, 8.75, 5.57], "O56": [4.72, 9.85, 8.59], "O57": [7.05, 9.86, 7.43], "O58": [11.71, 7.16, 4.7], "O62": [6.89, 0.71, 5.24], "O63": [10.4, 6.68, 6.97], "O70": [9.34, 8.96, 8.56], "Si79": [5.79, 8.95, 7.74], "Si81": [9.42, 1.28, 6.86], "Si94": [11.06, 7.85, 6.05], "Mn108": [8.79, 9.61, 6.89]}}, {"charge": "−2", "unpaired_electrons": 5, "carriers": "on or beside the defect", "lowest_of_the_charges_tried_at_fermi_levels": "above 5.99 eV", "formation_energy_in_r2scan_ev": 13.34, "correction_included_in_hse06_ev": 1.62, "bonds_of_the_added_Mn": "O at 1.97, O at 1.98, O at 2.00, O at 2.04 Å", "atoms_with_most_spin": [{"atom": "Mn108", "spin": 4.62}], "unpaired_electrons_tried_in_either_method": [1, 3, 5], "starts": {"HSE06": 1, "r²SCAN": 15}, "largest_force_ev_per_angstrom": 0.045, "relaxed_positions_of_atoms_that_moved_over_0.15_angstrom": {"O5": [0.98, 3.3, 7.89], "O7": [6.66, 3.16, 6.06], "O11": [8.26, 3.79, 4.03], "O13": [8.1, 1.49, 7.51], "O15": [11.67, 5.16, 2.7], "O21": [9.92, 11.23, 6.51], "O24": [1.55, 3.1, 2.82], "O26": [4.27, -0.02, 2.44], "O27": [10.27, 4.34, 7.69], "O29": [9.66, 2.36, 5.67], "O31": [10.63, 1.74, 8.02], "O35": [10.08, 9.63, 11.12], "O36": [11.44, 3.15, 0.92], "O40": [0.47, 8.65, 6.7], "O41": [2.73, 10.18, 10.36], "O43": [2.25, 10.27, 7.73], "O45": [10.54, 4.92, 5.06], "O47": [9.87, 8.79, 5.25], "O52": [2.76, 8.8, 5.51], "O56": [4.64, 9.79, 8.56], "O57": [6.99, 9.79, 7.4], "O58": [11.81, 7.12, 4.59], "O59": [6.15, 5.22, 4.62], "O62": [6.96, 0.66, 5.29], "O63": [10.41, 6.78, 6.82], "O64": [10.72, 2.79, 3.33], "O65": [5.45, 1.21, 7.26], "O68": [4.59, 9.15, 3.73], "O70": [9.47, 9.02, 8.63], "Si75": [0.05, 3.55, 2.44], "Si78": [10.92, 5.98, 3.88], "Si81": [9.6, 1.23, 6.87], "Si82": [6.82, 1.63, 6.56], "Si94": [11.03, 7.94, 5.82], "Si106": [9.86, 5.33, 6.49], "Mn108": [8.85, 9.59, 6.77]}}], "notes_on_the_results": {"warnings": ["HSE06 often shares a hole between two O in silica, as at five of our six sites of Al there, where spin resonance finds it on one."]}}